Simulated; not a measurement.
{"material": "amorphous Ta₀.₉Sn₀.₁O₂.₄₅ on GaN", "family": "amorphous insulators on GaN and silicon carbide", "design": {"channel": "GaN", "host": "Ta", "guest": "Sn", "share": 0.1, "nitrogen": 0}, "what": "one cell of amorphous Ta₀.₉Sn₀.₁O₂.₄₅", "formula": "Sn3Ta26O71", "method": "Quenched from the melt with the learned potential PET-MAD, which also gave the vibrations, and relaxed with its cell in r²SCAN (our DFT code). The gap with vibrations is from one snapshot, so its difference from the gap at rest is noisy. A gap is at Γ. It passes over one filled level for every 20 anions, and up to as many empty ones that are spread over fewer than ten atoms. The optical permittivity is from r²SCAN in VASP.", "check_against_measurements": {"summary": "Barriers for holes were compared with 18 photoemission values from three groups, mostly of simple oxides on GaN. A change of insulator within one group's values was 0.63 eV off, against 1.03 eV for predicting no change, but among the metal oxides alone it was hardly better than predicting no change. Barriers for electrons failed the same check (1.6 eV off, no better than no change), and oxynitrides, the interface's own dipole and the other properties are unchecked.", "properties": {"barrier for holes": {"bar": "missed, with an error in a change of 0.63 eV, where 0.5 was allowed and predicting no change gives 1.03", "least_change_taken_as_resolved": "0.65 eV"}}, "failed": {"barrier for electrons": "an error in a change of 1.63 eV, against a bar of 0.50 and 1.60 for predicting no change"}}, "known_limit": "Against 12 measured cases on GaN and SiC, ten of this method's conduction edges were within about 0.8 eV, as often high as low. MgO's was about 3 eV too low, and that of an oxide of Al and Ti 1.5 eV too high. So a change in the barrier for electrons between insulators was no better than predicting none.", "caveats": ["By our own rule, a cell is partly crystallised if its cations' strongest Bragg peak is over half a perfect crystal's. Glassy ones have 0.15 to 0.4 of it, and some lie between.", "The hybrid's gaps of these glasses can miss those of real films by about 2 eV either way. Silica's is 9.9 eV against a measured 8.9 (Afanas'ev and Stesmans, 2000), and MgO's barriers on GaN are 2.3 eV for holes and 0.1 for electrons, against a measured 1.2 and 2.8 (Supardan and colleagues, 2019)."], "quench_ps": 13.8, "partly_crystallised": false, "density_g_cm3": 6.974, "optical_permittivity_zz": 4.012, "gap_ev": {"r2scan": 3.629, "hse06": 4.704, "dielectric_dependent_pbe0": 5.462, "dielectric_dependent_pbe0_with_vibrations": 5.609}, "cations": {"Sn": {"anions_around": 5.333, "median_bond_angstrom": 2.022}, "Ta": {"anions_around": 5.577, "median_bond_angstrom": 1.953}}, "largest_force_left_ev_angstrom": 0.044, "structure_from_learned_potential": {"lattice_angstrom": [[11.425, 0.0, 0.0], [0.0, 11.425, 0.0], [0.0, 0.0, 11.425]], "sites_fractional": [["Sn", 0.6133, 0.1827, 0.6881], ["O", 0.4982, 0.5348, 0.8695], ["O", 0.8615, 0.5146, 0.5467], ["O", 0.1927, 0.7199, 0.5894], ["Ta", 0.7673, 0.228, 0.1882], ["Ta", 0.5651, 0.6577, 0.9608], ["Ta", 0.4701, 0.1002, 0.2445], ["Ta", 0.2696, 0.0822, 0.4095], ["O", 0.1584, 0.2048, 0.3079], ["O", 0.0163, 0.1156, 0.8469], ["O", 0.7525, 0.1602, 0.7984], ["Ta", 0.9873, 0.4079, 0.5682], ["O", 0.4271, 0.7734, 0.3408], ["O", 0.482, 0.6993, 0.0933], ["O", 0.9045, 0.1381, 0.2379], ["Ta", 0.8372, 0.4634, 0.9533], ["Ta", 0.1337, 0.8099, 0.0304], ["O", 0.3502, 0.5672, 0.2233], ["Ta", 0.6387, 0.9745, 0.4965], ["O", 0.0804, 0.5224, 0.298], ["O", 0.0871, 0.9453, 0.6967], ["O", 0.8496, 0.3293, 0.6464], ["O", 0.243, 0.1812, 0.5458], ["O", 0.6285, 0.626, 0.296], ["O", 0.4097, 0.8114, 0.6355], ["Ta", 0.0697, 0.8475, 0.3479], ["O", 0.9847, 0.7395, 0.0599], ["O", 0.3607, 0.3692, 0.7113], ["Ta", 0.7288, 0.4673, 0.6449], ["Ta", 0.3246, 0.7712, 0.4983], ["Sn", 0.6908, 0.494, 0.2007], ["O", 0.9181, 0.0882, 0.6415], ["O", 0.3496, 0.4343, 0.0131], ["O", 0.5936, 0.9576, 0.8677], ["Ta", 0.5617, 0.6591, 0.4393], ["Ta", 0.6019, 0.0915, 0.9555], ["O", 0.0535, 0.5273, 0.6855], ["Ta", 0.0004, 0.6139, 0.1755], ["O", 0.0825, 0.1837, 0.0781], ["O", 0.9684, 0.7499, 0.7103], ["Ta", 0.9084, 0.2068, 0.7666], ["O", 0.7252, 0.6345, 0.7057], ["O", 0.1877, 0.377, 0.1615], ["O", 0.9996, 0.4841, 0.0462], ["O", 0.3015, 0.9427, 0.4877], ["O", 0.5342, 0.4238, 0.182], ["Ta", 0.1191, 0.6684, 0.7262], ["O", 0.7994, 0.9374, 0.5048], ["O", 0.6131, 0.3507, 0.6498], ["O", 0.2323, 0.1657, 0.7732], ["O", 0.6274, 0.1735, 0.2426], ["O", 0.3994, 0.2346, 0.1775], ["Ta", 0.3428, 0.7246, 0.2004], ["O", 0.6662, 0.1354, 0.5313], ["O", 0.0988, 0.0186, 0.3738], ["Ta", 0.1507, 0.3792, 0.3407], ["Ta", 0.3453, 0.4652, 0.8479], ["O", 0.7524, 0.4407, 0.8172], ["O", 0.8916, 0.611, 0.8884], ["O", 0.504, 0.0523, 0.0779], ["O", 0.2664, 0.5911, 0.7878], ["O", 0.5446, 0.0015, 0.6498], ["O", 0.7, 0.7524, 0.9188], ["O", 0.4162, 0.157, 0.398], ["O", 0.1719, 0.6801, 0.1468], ["O", 0.3231, 0.959, 0.8146], ["Ta", 0.1595, 0.0243, 0.8167], ["O", 0.0069, 0.848, 0.4967], ["Ta", 0.2202, 0.2906, 0.6622], ["Sn", 0.101, 0.3455, 0.0062], ["O", 0.5704, 0.988, 0.3511], ["Ta", 0.3724, 0.4009, 0.1777], ["O", 0.7359, 0.1335, 0.0421], ["Ta", 0.8123, 0.7276, 0.8002], ["O", 0.1398, 0.7453, 0.8789], ["O", 0.4062, 0.6253, 0.4958], ["O", 0.2132, 0.7689, 0.3525], ["Ta", 0.4625, 0.8964, 0.7671], ["O", 0.3196, 0.0194, 0.2573], ["O", 0.1322, 0.9659, 0.9668], ["O", 0.2945, 0.8362, 0.0833], ["O", 0.608, 0.8001, 0.5056], ["O", 0.4798, 0.7611, 0.8555], ["O", 0.7762, 0.3552, 0.0715], ["O", 0.9667, 0.7389, 0.289], ["O", 0.1674, 0.4022, 0.5303], ["O", 0.6879, 0.5515, 0.0247], ["O", 0.0503, 0.2863, 0.6811], ["Ta", 0.0608, 0.0977, 0.214], ["O", 0.6306, 0.5415, 0.5263], ["O", 0.193, 0.3746, 0.8623], ["Ta", 0.9232, 0.9253, 0.6246], ["O", 0.8084, 0.8886, 0.7399], ["O", 0.9397, 0.3295, 0.8974], ["O", 0.9946, 0.3411, 0.4202], ["O", 0.5275, 0.1899, 0.8443], ["O", 0.069, 0.9296, 0.1823], ["O", 0.3128, 0.3886, 0.3443], ["O", 0.7595, 0.3569, 0.2893], ["O", 0.848, 0.5663, 0.1901]]}, "structure_after_r2scan": {"lattice_angstrom": [[11.427, 0.015, -0.113], [0.015, 11.809, -0.049], [-0.113, -0.049, 10.936]], "sites_fractional": [["Sn", 0.6095, 0.1829, 0.6758], ["O", 0.4924, 0.5491, 0.8504], ["O", 0.8525, 0.505, 0.5456], ["O", 0.1908, 0.7179, 0.5862], ["Ta", 0.7677, 0.2348, 0.203], ["Ta", 0.5658, 0.66, 0.9553], ["Ta", 0.4713, 0.1068, 0.2453], ["Ta", 0.2729, 0.0794, 0.4164], ["O", 0.1537, 0.2032, 0.3183], ["O", 0.0162, 0.12, 0.849], ["O", 0.7449, 0.1633, 0.8029], ["Ta", 0.982, 0.4034, 0.5682], ["O", 0.4298, 0.7705, 0.3401], ["O", 0.4777, 0.6919, 0.0919], ["O", 0.906, 0.1445, 0.2537], ["Ta", 0.8408, 0.4641, 0.9661], ["Ta", 0.132, 0.8157, 0.027], ["O", 0.3441, 0.5643, 0.2274], ["Ta", 0.6405, 0.9688, 0.4888], ["O", 0.0848, 0.5185, 0.2908], ["O", 0.0813, 0.9524, 0.6966], ["O", 0.8447, 0.3244, 0.644], ["O", 0.2429, 0.1743, 0.5583], ["O", 0.6422, 0.6324, 0.2961], ["O", 0.4103, 0.8151, 0.6387], ["Ta", 0.0665, 0.8462, 0.3426], ["O", 0.9863, 0.741, 0.0504], ["O", 0.3607, 0.3705, 0.7087], ["Ta", 0.7229, 0.4614, 0.6463], ["Ta", 0.3249, 0.7712, 0.4992], ["Sn", 0.6959, 0.4966, 0.2041], ["O", 0.9058, 0.0843, 0.6423], ["O", 0.3627, 0.431, 0.0125], ["O", 0.6038, 0.9639, 0.8704], ["Ta", 0.5638, 0.6633, 0.4404], ["Ta", 0.6132, 0.1009, 0.9497], ["O", 0.0487, 0.5272, 0.6757], ["Ta", 0.0111, 0.6125, 0.1645], ["O", 0.0777, 0.1829, 0.0798], ["O", 0.9664, 0.7469, 0.7113], ["Ta", 0.9035, 0.204, 0.7651], ["O", 0.7211, 0.6299, 0.7112], ["O", 0.1924, 0.367, 0.158], ["O", 0.0151, 0.4813, 0.0364], ["O", 0.3059, 0.9392, 0.4842], ["O", 0.537, 0.4306, 0.2042], ["Ta", 0.1145, 0.6653, 0.7222], ["O", 0.8017, 0.9356, 0.4904], ["O", 0.6105, 0.3447, 0.6367], ["O", 0.2321, 0.169, 0.7919], ["O", 0.6296, 0.1832, 0.259], ["O", 0.4076, 0.2426, 0.1832], ["Ta", 0.3422, 0.7173, 0.1974], ["O", 0.6732, 0.125, 0.5236], ["O", 0.1055, 0.0131, 0.3773], ["Ta", 0.1506, 0.3755, 0.3385], ["Ta", 0.3468, 0.4688, 0.8462], ["O", 0.7515, 0.4398, 0.8202], ["O", 0.8898, 0.6038, 0.8881], ["O", 0.512, 0.0667, 0.0747], ["O", 0.2506, 0.5872, 0.8008], ["O", 0.5431, 0.9998, 0.6414], ["O", 0.7046, 0.7506, 0.9296], ["O", 0.4237, 0.1469, 0.4131], ["O", 0.1743, 0.6727, 0.1285], ["O", 0.3246, 0.9667, 0.8146], ["Ta", 0.1604, 0.0292, 0.8205], ["O", 0.0054, 0.8479, 0.496], ["Ta", 0.2175, 0.2892, 0.6732], ["Sn", 0.0997, 0.3354, 0.9995], ["O", 0.571, 0.9831, 0.3368], ["Ta", 0.3788, 0.4025, 0.188], ["O", 0.7425, 0.1411, 0.0523], ["Ta", 0.8123, 0.7224, 0.8036], ["O", 0.1468, 0.7629, 0.868], ["O", 0.4075, 0.6316, 0.4995], ["O", 0.2126, 0.7728, 0.3446], ["Ta", 0.4658, 0.9067, 0.7707], ["O", 0.3158, 0.0381, 0.2483], ["O", 0.1347, 0.9718, 0.975], ["O", 0.2911, 0.8367, 0.0902], ["O", 0.6135, 0.7997, 0.5093], ["O", 0.4841, 0.7746, 0.8601], ["O", 0.7686, 0.3553, 0.0761], ["O", 0.9741, 0.7242, 0.2887], ["O", 0.1646, 0.3916, 0.5336], ["O", 0.6748, 0.5457, 0.0211], ["O", 0.0448, 0.2808, 0.6806], ["Ta", 0.0574, 0.0978, 0.2201], ["O", 0.6223, 0.5427, 0.5285], ["O", 0.1921, 0.3731, 0.8546], ["Ta", 0.9186, 0.9254, 0.625], ["O", 0.8052, 0.881, 0.7371], ["O", 0.9358, 0.3263, 0.9032], ["O", 0.9906, 0.3471, 0.4094], ["O", 0.522, 0.186, 0.8341], ["O", 0.0521, 0.9292, 0.1825], ["O", 0.313, 0.3868, 0.3544], ["O", 0.7647, 0.3683, 0.3012], ["O", 0.8536, 0.5563, 0.1496]]}, "run_times": ["r²SCAN and HSE06 on the channel's crystal in our DFT code (4 atoms): 11 s on 16 vCPUs (Intel Xeon).", "melt, quench and vibrations of the glass with PET-MAD, 6 runs (100 atoms): 911 to 2,819 s each on 4 vCPUs (AMD EPYC, Intel Xeon).", "r²SCAN relaxation of the glass in our DFT code, 6 runs (100 atoms): 251 to 577 s each on 16 vCPUs (Intel Xeon).", "levels of the glass in our DFT code, once with HSE06 and twice with dielectric-dependent PBE0, 6 runs (100 atoms): 369 to 763 s each on 16 vCPUs (Intel Xeon).", "melt and quench of the insulator on the channel with PET-MAD, 10 runs (284 atoms): 1,287 to 4,388 s each on 16 vCPUs (AMD EPYC).", "r²SCAN relaxation of the stack in our DFT code, 10 runs (374 atoms): 562 to 1,865 s each on 16 vCPUs (Intel Xeon)."]}